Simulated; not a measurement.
{"formula": "Ti2VO5", "space_group": "C2/c", "property": "effective masses", "method": {"name": "r²SCAN+U without spin–orbit coupling or phonons, as the bare bands' conductivity masses, averaged over each edge's carriers at 300 K", "program": "The DFT code and BoltzTraP2 26.3.1"}, "notes": ["A carrier's mass is the harmonic mean over directions.", "The distance to the next band is the least at one k-point, among the states within 0.1 eV of the edge.", "The masses are averaged over magnetic domains.", "The moments are held in their order, which a real crystal may have lost at 300 K. Another order, even of nearly the same energy, can halve or double a heavy mass.", "These masses can depend strongly on the U, and with the same U two codes differed by a quarter in one of our tests. Real carriers in such a crystal may hop as small polarons, which are left out.", "The remaining notes are on the crystal's structure and ground state.", "In our tests on oxides, the gap in r²SCAN with a U missed measured ones by 0.5 eV on average, and was about as often too wide as too narrow.", "r²SCAN+U can choose the wrong magnetic order, or give one to a crystal that really has none."], "caution": "Some of these results are doubtful; see the notes after them.", "structure": {"cell": {"a": 10.082, "b": 5.119, "c": 7.095, "beta": 110.76}, "sites": [["Ti", "8f", 0.1321, 0.4853, 0.2159], ["V", "4a", 0, 0, 0], ["O", "4e", 0, 0.2132, 0.25], ["O", "8f", 0.0845, 0.3533, 0.9427], ["O", "8f", 0.1953, 0.1714, 0.6639]], "relaxed_in": "r²SCAN+U (U = 1.4 eV on Ti and 1 eV on V)", "starting_structure": "a calculated one from the Open Quantum Materials Database"}, "values": {"electron_mass_mₑ": 1.7, "electron_masses_by_direction_mₑ": {"at 10° from c": 1.2, "along b": 1.7, "at 10° from the normal to the bc plane": 3.1}, "electron_density_of_states_mass_mₑ": 2.1, "effective_density_of_conduction_states_at_300_K_per_cm3": 7.8e+19, "distance_to_the_next_conduction_band_of_its_spin_eV": 0.04, "hole_mass_mₑ": 14, "hole_masses_by_direction_mₑ": {"at 16° from the normal to the bc plane": 10, "along b": 15, "at 16° from c": 21}, "hole_density_of_states_mass_mₑ": 12, "effective_density_of_valence_states_at_300_K_per_cm3": 1e+21, "distance_to_the_next_valence_band_of_its_spin_eV": 0.0}, "ground_state": {"method": "r²SCAN+U", "program": "dft", "energy_above_hull_meV_per_atom": 11, "magnetic_order": "antiferromagnetic"}, "notes_on_the_results": {"notes": ["The gap of these bands, 0.60 eV, is well under HSE06's, 1.16, but HSE06 can overstate the gaps of such compounds, so either may be the nearer.", "The magnetic cell is twice as large as the crystal's primitive cell. That folds the bands, so the next band can be the same one, brought from another wavevector."], "on_the_method": {"known_error": "We have no test on magnets or on bands as narrow as its holes', whose masses depend strongly on the functional and the U, and whose real carriers often hop as small polarons."}}, "run_times": {"this_property": ["r²SCAN+U single point with band energies, 5 runs (32 atoms, 120 k-points, spin-polarised): from 56 s (bands at 82 k-points) to 4.1 min (bands at 320 k-points) on 16 vCPUs, summing to 16 min.", "BoltzTraP2, band interpolation and Boltzmann transport (32 atoms, 22 bands, 590 irreducible k-points): 9 s on 4 vCPUs (AMD EPYC).", "Together these used 4.4 vCPU-hours."]}}